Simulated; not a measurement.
{"formula": "Sn6SiO8", "space_group": "F-43m", "property": "orbital make-up of the electronic states", "method": {"name": "r²SCAN, with Löwdin's projections of the states", "program": "our DFT code", "known_error": "In our tests on 61 crystals, our DFT code and VASP agreed within 0.05 eV on a centre and 1 point on a share nine times in ten, but another choice of orbitals often changes a share by 10 to 60% of itself, and typically moves a centre by 0.1 eV, or by 0.3 for an early metal's d and 0.7 for a metal's p."}, "notes": ["Our DFT code projects the states on free atoms' orbitals, made orthogonal by Löwdin's method, and our own script averages over energy, so counts and shares are approximate.", "A shell's centre is the mean energy of the middle 80% of its filled states, over all its element's atoms, and its marks are the means around their 10% and 90% points. Its count includes its share of the bonds, so a formally empty shell has one too.", "What a shell has below the lowest energy that is counted, as in the 2s bands of N, O and F, is left out, so its count can be short.", "Energies are from the valence-band top, and states are counted down to −12 eV, or −17 for Sn 5s. A shell may have gaps between its marks, so its centre is a mean and needn't be a level. Weight in a distant band can pull a mark far out, and the centre too.", "The shares of the highest filled and the lowest empty state are means over any states that are degenerate with them. Those within 0.3 eV can differ, since a flatter band nearby can outweigh that state.", "The rest of the states lies in shells that aren't named, such as most elements' outer s, or in no orbital, as between the atoms.", "These states are calculated without spin–orbit coupling, which would split Sn 5p.", "The remaining notes are on the crystal's structure and ground state.", "The gap in r²SCAN is typically 20 to 30% too narrow, by our tests."], "caution": "The crystal's structure or ground state is in some doubt; see the notes after the results.", "structure": {"cell": {"a": 10.359}, "sites": [["Sn", "24f", 0.241, 0, 0], ["Si", "4c", 0.25, 0.25, 0.25], ["O", "16e", 0.158, 0.158, 0.158], ["O", "16e", 0.8965, 0.8965, 0.8965]], "relaxed_in": "r²SCAN", "starting_structure": "a calculated one from the Open Quantum Materials Database"}, "values": {"filled_shells": {"Sn 5s": {"electrons_per_atom": 1.6, "centre_eV": -4.64, "lower_mark_eV": -8.0, "upper_mark_eV": -0.4}, "Sn 5p": {"electrons_per_atom": 1.2, "centre_eV": -3.48, "lower_mark_eV": -6.3, "upper_mark_eV": -0.9}, "Si 3p": {"electrons_per_atom": 0.9, "centre_eV": -5.67, "lower_mark_eV": -7.6, "upper_mark_eV": -3.7}, "O 2p": {"electrons_per_atom": 5.0, "centre_eV": -4.22, "lower_mark_eV": -7.4, "upper_mark_eV": -2.1}}, "shares_within_0.3_eV_of_the_valence_band_top_percent": {"Sn 5s": 45, "O 2p": 34, "Sn 5p": 20, "the rest": 1}, "shares_within_0.3_eV_of_the_conduction_band_bottom_percent": {"Sn 5p": 78, "O 2p": 6, "Sn 5s": 1, "the rest": 15}, "shares_of_the_highest_filled_state_percent": {"Sn 5s": 45, "O 2p": 31, "Sn 5p": 23, "the rest": 1}, "shares_of_the_lowest_empty_state_percent": {"Sn 5p": 79, "O 2p": 4, "the rest": 16}}, "ground_state": {"method": "r²SCAN", "program": "our DFT code", "energy_above_hull_meV_per_atom": 54, "magnetic_order": "none"}, "notes_on_the_results": {"notes": ["The remaining notes are on the crystal's structure and ground state.", "Another structure of this formula, a measured one (COD 9010609) in space group P6_3mc, lies 9 meV per atom below the crystal."]}, "run_times": {"this_property": ["Our DFT code, r²SCAN single point with density of states (15 atoms, 5×5×5 k-mesh, 10×10×10 k-mesh for the density of states): 12 s on 16 vCPUs (AMD EPYC)."]}}